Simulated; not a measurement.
{"formula": "BiAtCl2", "space_group": "C2/m", "property": "effective masses", "method": {"name": "r²SCAN+rVV10 without spin–orbit coupling or phonons, as the bare bands' conductivity masses, averaged over each edge's carriers at 300 K", "program": "The DFT code and BoltzTraP2 26.3.1"}, "notes": ["The layers lie in the ab plane.", "A carrier's mass is the harmonic mean over directions.", "The distance to the next band is the least at one k-point, among the states within 0.1 eV of the edge.", "Spin–orbit coupling on its heavy atoms can change the masses markedly.", "Coordinates of k are in the reciprocal axes of the conventional cell.", "The remaining notes are on the crystal's structure and ground state.", "Nearly all the compounds of At from which the hull is built are copies of like elements' compounds, so a missing competing phase is likelier than usual.", "Spin–orbit coupling, left out unless a result names it, is strong in At. In our r²SCAN tests it raised four astatides' formation energies by 0.2 eV per At atom, lowered KAtF₄'s by as much, and narrowed the astatides' gaps by up to 0.9 eV.", "Without spin–orbit coupling, the gap in r²SCAN+rVV10 of a compound of Pb, Bi or Po can be far wider than the real one, as it is in PbTe and Bi₂Te₃.", "With spin–orbit coupling a gap in r²SCAN+rVV10 is usually too narrow, so it needn't be nearer the real one than the gap without."], "caution": "Some of these results are doubtful; see the notes after them.", "structure": {"cell": {"a": 6.782, "b": 13.231, "c": 6.483, "beta": 99.52}, "sites": [["Bi", "4g", 0, 0.1639, 0], ["At", "4i", 0.2329, 0, 0.2932], ["Cl", "8j", 0.2097, 0.315, 0.2412]], "relaxed_in": "r²SCAN+rVV10", "starting_structure": "a guess, made by putting other elements into another crystal's structure, with its cell estimated from like compounds, by learned potentials and a fit to DFT's volumes"}, "values": {"electron_mass_mₑ": 0.55, "electron_masses_by_direction_mₑ": {"at 11° from the normal to the bc plane": 0.39, "along b": 0.46, "at 11° from c": 1.5}, "electron_mass_within_layers_mₑ": 0.44, "electron_density_of_states_mass_mₑ": 0.6, "effective_density_of_conduction_states_at_300_K_per_cm3": 1.2e+19, "conduction_bottom_at": "zone-boundary point k = (0, 0, 0.5)", "distance_to_the_next_conduction_band_eV": 0.48, "hole_mass_mₑ": 2.2, "hole_masses_by_direction_mₑ": {"along [101]": 1.7, "along b": 2.6, "at 3° from [10−1]": 2.7}, "hole_mass_within_layers_mₑ": 2.4, "hole_density_of_states_mass_mₑ": 2.5, "effective_density_of_valence_states_at_300_K_per_cm3": 9.8e+19, "valence_top_at": "zone-boundary point k = (0, 1, 0)", "distance_to_the_next_valence_band_eV": 0.0}, "ground_state": {"method": "r²SCAN+rVV10", "program": "dft", "energy_above_hull_meV_per_atom": 25, "magnetic_order": "none"}, "notes_on_the_results": {"on_the_method": {"known_error": "Spin–orbit coupling takes much of this crystal's gap, so these masses can be far off, which our tests don't cover."}}, "run_times": {"this_property": ["r²SCAN+rVV10 single point with band energies, 5 runs (8 atoms, 36 k-points): from 7 s (bands at 63 k-points) to 27 s (bands at 287 k-points) on 16 vCPUs, summing to 94 s.", "r²SCAN+rVV10 single point with band energies (8 atoms, 36 k-points, bands at 42 k-points): 38 s on 4 vCPUs (Intel Xeon).", "BoltzTraP2, band interpolation and Boltzmann transport (8 atoms, 4 bands, 626 irreducible k-points): 23 s on 4 vCPUs (AMD EPYC).", "Together these used 29 vCPU-minutes."]}}